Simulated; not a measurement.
{"material": "amorphous Nb₀.₉Si₀.₁O₂.₄₅ on monolayer MoSe₂", "family": "amorphous insulators on monolayer channels", "design": {"channel": "MoSe2", "host": "Nb", "guest": "Si", "share": 0.1, "nitrogen": 0}, "what": "one periodic stack of amorphous Nb₀.₉Si₀.₁O₂.₄₅ and monolayer MoSe₂, with two interfaces", "formula": "Mo12Nb30H8O85Se24Si3", "method": "A stack is periodic, with one perfect trigonal prismatic sheet of 12 formula units between the two faces of a film of the insulator. The film was melted and quenched alone by the learned potential PET-MAD, with every mass set to 25 u, and four hydrogens on each face, which extra anions balance (two H₂O in an oxide). Restraints kept it within 21 Å, the anions apart, and each hydrogen on an anion near its face. That potential, with D3's dispersion, laid the sheet on the film and set the stack's height. Then r²SCAN+rVV10 relaxed its atoms for up to about eight steps at Γ, and r²SCAN at one other k-point lined up the sheet and the film's middle by the potentials at their atoms. The insulator's edges are medians over 6 cells of the glass alone, which PET-MAD quenched and r²SCAN relaxed. They are from PBE0 with 1/ε∞ of exact exchange, in one snapshot of PET-MAD's zero-point and 300 K vibrations. The sheet is cut from the 2H crystal, as r²SCAN+rVV10 relaxes that. Its edges are the free sheet's in HSE06, each moved as spin–orbit coupling moves r²SCAN's. The code is our DFT code, but for the crystal, the spin–orbit shifts and the glass's ε∞, which are VASP's.", "check_against_measurements": {"summary": "This method failed its check, against 20 barriers for holes by photoemission on MoS₂ and WS₂ of one or more layers. A change of insulator was 1.31 eV off (root mean square), where 0.5 was allowed and predicting no change gives 1.28. The values were 1.0 eV off, and the worst, one each of TiO₂ and ZnO, 2.5 eV. Three changes of channel on silica were 0.95 eV off, against 0.57. Six conduction edges by internal photoemission were from 0.4 eV too low to 1.4 eV too high. These figures are from before hydrogen was tethered to the anions in the melt. The channel's gap, which the barrier for electrons subtracts, is unchecked, as are the density, the permittivity and the bonds.", "properties": {}}, "caveats": ["The barriers rest on the dipoles of the film's faces, which the potential and the assumed amount of hydrogen set, and the standard errors leave that out. The potential feels no long-range field, and nothing keeps a film unpolarised. So a stack's barriers are for the film's middle, between faces whose own can differ by 2 eV. An insulator that is grown on a sheet may meet it quite differently, and its screening of the sheet's gap isn't included.", "A stack has a gap if r²SCAN gives it over 0.3 eV at its one k-point. The others are averaged in, and the mean is unsound if they are the majority.", "By our own rule, a cell is partly crystallised if its cations' strongest Bragg peak is over half a perfect crystal's. Glassy ones have 0.15 to 0.4 of it, and some lie between.", "The hybrid's gaps of these glasses can miss those of real films by about 2 eV either way. Silica's is 9.9 eV against a measured 8.9 (Afanas'ev and Stesmans, 2000).", "The quick quench leaves defects in some films, such as molecules of water, or silicon with under four anions."], "this_stack": {"electron_barrier_ev": -0.504, "hole_barrier_ev": 3.925, "r2scan_gap_at_one_k_point_ev": 0.862}, "mean_of_all_stacks": {"electron_barrier_ev": -0.085, "hole_barrier_ev": 3.506, "percent_with_a_gap": 100.0}, "partly_crystallised": false, "strongest_bragg_peak_of_the_cations": 0.252, "closest_pair_across_without_hydrogen": {"atoms": "Se–O", "angstrom": 3.11}, "hydrogens_on_no_anion": 0, "oxygens_with_two_or_more_hydrogens": 1, "silicons_with_under_four_anions": 0, "quench_ps": 14.7, "structure_from_learned_potential": {"lattice_angstrom": [[11.46, 0.0, 0.0], [-5.73, 9.924, 0.0], [0.0, 0.0, 24.642]], "sites_fractional": [["Mo", 0.1631, 0.6646, 0.0589], ["Se", 0.8297, 0.3317, 0.9916], ["Se", 0.8297, 0.3302, 0.1262], ["Mo", 0.3297, 0.9972, 0.0594], ["Se", 0.9954, 0.6635, 0.9919], ["Se", 0.9966, 0.664, 0.1262], ["Mo", 0.1631, 0.1647, 0.0591], ["Se", 0.8292, 0.829, 0.9917], ["Se", 0.83, 0.8322, 0.126], ["Mo", 0.3301, 0.4979, 0.0593], ["Se", 0.9974, 0.1651, 0.9912], ["Se", 0.9948, 0.1632, 0.1254], ["Mo", 0.4968, 0.8309, 0.0589], ["Se", 0.1637, 0.4978, 0.9919], ["Se", 0.162, 0.4977, 0.1254], ["Mo", 0.4958, 0.3304, 0.0597], ["Se", 0.163, 0.9974, 0.9922], ["Se", 0.1625, 0.9976, 0.126], ["Mo", 0.6628, 0.6645, 0.0596], ["Se", 0.3304, 0.3315, 0.9919], ["Se", 0.3294, 0.331, 0.1263], ["Mo", 0.8301, 0.9974, 0.0578], ["Se", 0.4966, 0.6638, 0.9918], ["Se", 0.4963, 0.6652, 0.1267], ["Mo", 0.6634, 0.1642, 0.0586], ["Se", 0.3301, 0.8314, 0.9919], ["Se", 0.3303, 0.8307, 0.1261], ["Mo", 0.8299, 0.4975, 0.0594], ["Se", 0.4957, 0.1643, 0.9921], ["Se", 0.4967, 0.1633, 0.1265], ["Mo", 0.9959, 0.8301, 0.0593], ["Se", 0.6619, 0.497, 0.9932], ["Se", 0.6632, 0.4977, 0.1269], ["Mo", 0.9961, 0.3306, 0.0587], ["Se", 0.6627, 0.9974, 0.991], ["Se", 0.6653, 0.9984, 0.1246], ["O", 0.5096, 0.7467, 0.5403], ["O", 0.07, 0.8706, 0.439], ["O", 0.3179, 0.8534, 0.4509], ["O", 0.5858, 0.5987, 0.358], ["O", 0.276, 0.9385, 0.2483], ["Nb", 0.7114, 0.1597, 0.7803], ["Nb", 0.1568, 0.1921, 0.5041], ["O", 0.7453, 0.692, 0.594], ["O", 0.3067, 0.3316, 0.663], ["O", 0.2685, 0.1157, 0.4669], ["O", 0.817, 0.5565, 0.3991], ["O", 0.6566, 0.8361, 0.3243], ["O", 0.0165, 0.221, 0.3327], ["Nb", 0.8561, 0.36, 0.5874], ["O", 0.1038, 0.5632, 0.7164], ["O", 0.0415, 0.762, 0.3349], ["O", 0.4013, 0.8332, 0.7192], ["Nb", 0.2483, 0.9641, 0.4273], ["Nb", 0.8242, 0.5441, 0.4764], ["Nb", 0.4402, 0.7843, 0.4755], ["O", 0.7335, 0.1594, 0.426], ["O", 0.2893, 0.4457, 0.3365], ["O", 0.1143, 0.0763, 0.28], ["O", 0.3004, 0.6025, 0.2528], ["O", 0.6208, 0.7688, 0.659], ["Si", 0.7435, 0.4455, 0.816], ["O", 0.3116, 0.3251, 0.7811], ["O", 0.8011, 0.8221, 0.404], ["O", 0.8267, 0.3498, 0.3477], ["O", 0.3736, 0.7457, 0.6244], ["O", 0.622, 0.4561, 0.4779], ["Nb", 0.563, 0.9294, 0.3039], ["O", 0.3541, 0.3163, 0.5241], ["Nb", 0.4846, 0.1911, 0.6151], ["O", 0.282, 0.6293, 0.5236], ["O", 0.3888, 0.7792, 0.3312], ["Nb", 0.925, 0.5716, 0.3371], ["O", 0.2467, 0.0006, 0.3546], ["Nb", 0.7301, 0.8602, 0.5866], ["O", 0.7713, 0.3508, 0.4971], ["O", 0.7624, 0.5966, 0.6805], ["Nb", 0.0896, 0.0127, 0.6112], ["O", 0.0549, 0.9884, 0.5335], ["O", 0.5492, 0.7637, 0.4227], ["O", 0.4568, 0.5571, 0.5975], ["O", 0.913, 0.2843, 0.781], ["O", 0.4715, 0.6485, 0.8069], ["O", 0.7225, 0.1018, 0.3295], ["O", 0.4872, 0.4672, 0.8741], ["Nb", 0.2669, 0.2009, 0.7247], ["O", 0.4804, 0.0372, 0.6566], ["O", 0.019, 0.4279, 0.5439], ["Nb", 0.4779, 0.4846, 0.8044], ["O", 0.0159, 0.0884, 0.4488], ["O", 0.6322, 0.4676, 0.7851], ["O", 0.8649, 0.715, 0.4949], ["O", 0.0859, 0.676, 0.6195], ["O", 0.5062, 0.0605, 0.7787], ["Nb", 0.1525, 0.3328, 0.641], ["O", 0.5496, 0.3746, 0.6228], ["O", 0.7808, 0.5259, 0.8738], ["O", 0.6703, 0.2261, 0.5944], ["Si", 0.3714, 0.6328, 0.581], ["Nb", 0.886, 0.6426, 0.6254], ["Si", 0.6514, 0.7547, 0.3782], ["O", 0.5073, 0.5379, 0.7142], ["O", 0.5942, 0.3419, 0.3404], ["O", 0.9466, 0.2965, 0.6374], ["Nb", 0.376, 0.0037, 0.7266], ["Nb", 0.2648, 0.5981, 0.3457], ["Nb", 0.9156, 0.8977, 0.4664], ["O", 0.2724, 0.6102, 0.4216], ["O", 0.5469, 0.917, 0.2345], ["O", 0.0897, 0.5501, 0.3299], ["Nb", 0.5624, 0.8972, 0.6724], ["O", 0.7486, 0.2591, 0.7131], ["Nb", 0.8931, 0.2411, 0.3756], ["Nb", 0.1278, 0.9196, 0.2881], ["O", 0.8786, 0.4649, 0.652], ["O", 0.105, 0.1009, 0.6822], ["O", 0.2842, 0.0865, 0.6039], ["Nb", 0.6189, 0.1953, 0.3644], ["O", 0.368, 0.3083, 0.2876], ["O", 0.2256, 0.5048, 0.6134], ["O", 0.7348, 0.0487, 0.8317], ["O", 0.4913, 0.0568, 0.3225], ["O", 0.819, 0.1729, 0.5371], ["O", 0.8915, 0.9752, 0.6138], ["O", 0.2547, 0.0529, 0.7639], ["O", 0.6929, 0.2874, 0.8248], ["Nb", 0.1779, 0.2669, 0.2902], ["O", 0.1555, 0.3326, 0.2306], ["O", 0.1115, 0.2019, 0.58], ["Nb", 0.2106, 0.7083, 0.6715], ["O", 0.6795, 0.0049, 0.7237], ["Nb", 0.6749, 0.1574, 0.5047], ["O", 0.6462, 0.9657, 0.6038], ["O", 0.8841, 0.5088, 0.7787], ["Nb", 0.4659, 0.2898, 0.4799], ["O", 0.0064, 0.8352, 0.6316], ["O", 0.846, 0.5296, 0.562], ["Nb", 0.1153, 0.4975, 0.4817], ["Nb", 0.4753, 0.4096, 0.3461], ["Nb", 0.9446, 0.3724, 0.7145], ["O", 0.4199, 0.1911, 0.6957], ["O", 0.7828, 0.8954, 0.5108], ["O", 0.5094, 0.1665, 0.4262], ["O", 0.1631, 0.3487, 0.4854], ["O", 0.0976, 0.3332, 0.712], ["O", 0.4976, 0.1793, 0.5314], ["O", 0.9902, 0.8153, 0.2377], ["O", 0.8413, 0.5568, 0.2767], ["Nb", 0.5804, 0.5568, 0.6495], ["O", 0.0088, 0.3663, 0.4224], ["O", 0.398, 0.3333, 0.4095], ["O", 0.0125, 0.5786, 0.4653], ["O", 0.2003, 0.8522, 0.7012], ["O", 0.5524, 0.965, 0.4921], ["H", 0.3226, 0.6798, 0.2303], ["H", 0.922, 0.72, 0.2423], ["H", 0.2479, 0.5198, 0.2319], ["H", 0.3624, 0.9905, 0.2668], ["H", 0.9655, 0.5621, 0.7992], ["H", 0.4632, 0.6906, 0.7746], ["H", 0.7573, 0.9808, 0.8226], ["H", 0.7018, 0.522, 0.89]]}, "structure_after_r2scan": {"lattice_angstrom": [[11.46, 0.0, 0.0], [-5.73, 9.924, 0.0], [0.0, 0.0, 24.642]], "sites_fractional": [["Mo", 0.1759, 0.6625, 0.054], ["Se", 0.8421, 0.3286, 0.9865], ["Se", 0.8422, 0.3281, 0.1217], ["Mo", 0.3423, 0.9952, 0.0546], ["Se", 0.0092, 0.6623, 0.987], ["Se", 0.0092, 0.6617, 0.1218], ["Mo", 0.1753, 0.1621, 0.0545], ["Se", 0.8424, 0.8278, 0.9865], ["Se", 0.8416, 0.8291, 0.1214], ["Mo", 0.3429, 0.495, 0.0541], ["Se", 0.0097, 0.1624, 0.9864], ["Se", 0.0073, 0.1607, 0.1214], ["Mo", 0.509, 0.8287, 0.0542], ["Se", 0.1759, 0.4952, 0.9867], ["Se", 0.1754, 0.4954, 0.1209], ["Mo", 0.508, 0.3276, 0.0544], ["Se", 0.1756, 0.9952, 0.9872], ["Se", 0.175, 0.9953, 0.1219], ["Mo", 0.6753, 0.6623, 0.0541], ["Se", 0.3416, 0.3275, 0.9869], ["Se", 0.3423, 0.3286, 0.1221], ["Mo", 0.8423, 0.9952, 0.0534], ["Se", 0.5088, 0.6623, 0.9866], ["Se", 0.509, 0.6622, 0.1218], ["Mo", 0.6755, 0.1621, 0.054], ["Se", 0.3425, 0.8293, 0.9868], ["Se", 0.3426, 0.8283, 0.1218], ["Mo", 0.8428, 0.4951, 0.0544], ["Se", 0.5082, 0.1613, 0.9868], ["Se", 0.5091, 0.1617, 0.1221], ["Mo", 0.0086, 0.8283, 0.0545], ["Se", 0.6752, 0.4949, 0.9873], ["Se", 0.6756, 0.4953, 0.1216], ["Mo", 0.0083, 0.328, 0.054], ["Se", 0.675, 0.9953, 0.9863], ["Se", 0.6769, 0.9958, 0.1209], ["O", 0.5038, 0.7477, 0.5412], ["O", 0.0686, 0.8758, 0.4411], ["O", 0.3129, 0.8529, 0.4506], ["O", 0.5814, 0.5985, 0.362], ["O", 0.2659, 0.9293, 0.2493], ["Nb", 0.7059, 0.1469, 0.7823], ["Nb", 0.1473, 0.1916, 0.5046], ["O", 0.7358, 0.6925, 0.5961], ["O", 0.3085, 0.3409, 0.6625], ["O", 0.2572, 0.1179, 0.4683], ["O", 0.811, 0.5499, 0.4021], ["O", 0.6512, 0.8334, 0.3241], ["O", 0.0161, 0.2354, 0.3347], ["Nb", 0.8523, 0.3632, 0.5905], ["O", 0.1023, 0.5633, 0.7185], ["O", 0.0306, 0.7585, 0.3362], ["O", 0.3927, 0.8386, 0.7194], ["Nb", 0.2489, 0.9692, 0.4273], ["Nb", 0.8185, 0.5426, 0.4791], ["Nb", 0.4342, 0.7859, 0.4758], ["O", 0.7177, 0.171, 0.4294], ["O", 0.2872, 0.4478, 0.3371], ["O", 0.1028, 0.0702, 0.284], ["O", 0.2819, 0.6002, 0.2531], ["O", 0.6118, 0.7716, 0.6608], ["Si", 0.7578, 0.4405, 0.8184], ["O", 0.3286, 0.3463, 0.7803], ["O", 0.7965, 0.8237, 0.4052], ["O", 0.8154, 0.3451, 0.346], ["O", 0.3664, 0.7486, 0.6251], ["O", 0.6164, 0.4486, 0.4795], ["Nb", 0.5553, 0.9257, 0.3052], ["O", 0.3466, 0.3169, 0.5261], ["Nb", 0.4727, 0.1894, 0.6155], ["O", 0.276, 0.631, 0.5243], ["O", 0.3812, 0.7754, 0.3321], ["Nb", 0.916, 0.5689, 0.3384], ["O", 0.2395, 0.9929, 0.355], ["Nb", 0.7191, 0.8576, 0.5865], ["O", 0.7706, 0.3521, 0.504], ["O", 0.7591, 0.5993, 0.6823], ["Nb", 0.0778, 0.0166, 0.6133], ["O", 0.047, 0.9906, 0.5347], ["O", 0.5441, 0.7679, 0.4229], ["O", 0.4512, 0.5612, 0.5993], ["O", 0.9066, 0.2584, 0.7805], ["O", 0.557, 0.6952, 0.8073], ["O", 0.714, 0.0928, 0.3385], ["O", 0.4782, 0.4795, 0.875], ["Nb", 0.2676, 0.2167, 0.727], ["O", 0.4692, 0.0394, 0.6568], ["O", 0.0146, 0.4287, 0.5467], ["Nb", 0.5014, 0.5049, 0.8065], ["O", 0.0064, 0.0888, 0.4497], ["O", 0.6459, 0.4708, 0.7926], ["O", 0.8586, 0.7138, 0.4964], ["O", 0.0823, 0.6814, 0.6234], ["O", 0.499, 0.0642, 0.779], ["Nb", 0.1486, 0.3352, 0.6428], ["O", 0.5464, 0.3754, 0.6234], ["O", 0.8364, 0.5389, 0.8688], ["O", 0.6668, 0.2261, 0.5964], ["Si", 0.3641, 0.635, 0.582], ["Nb", 0.8834, 0.6447, 0.6282], ["Si", 0.6468, 0.756, 0.3791], ["O", 0.5116, 0.5431, 0.7158], ["O", 0.5843, 0.3409, 0.3449], ["O", 0.9439, 0.2986, 0.6415], ["Nb", 0.3673, 0.0102, 0.7284], ["Nb", 0.2557, 0.5947, 0.3458], ["Nb", 0.9127, 0.8973, 0.4672], ["O", 0.2612, 0.606, 0.4225], ["O", 0.5494, 0.9249, 0.2361], ["O", 0.0789, 0.5437, 0.3323], ["Nb", 0.5509, 0.8968, 0.6716], ["O", 0.7464, 0.2584, 0.7165], ["Nb", 0.883, 0.2405, 0.3758], ["Nb", 0.1167, 0.913, 0.2875], ["O", 0.8759, 0.4674, 0.6545], ["O", 0.1041, 0.114, 0.6813], ["O", 0.2773, 0.0904, 0.6042], ["Nb", 0.6054, 0.1914, 0.3674], ["O", 0.3597, 0.3022, 0.2902], ["O", 0.2196, 0.5068, 0.6144], ["O", 0.7098, 0.0227, 0.831], ["O", 0.486, 0.0567, 0.3227], ["O", 0.8165, 0.168, 0.5398], ["O", 0.8814, 0.9744, 0.6145], ["O", 0.249, 0.065, 0.7652], ["O", 0.7011, 0.2824, 0.8279], ["Nb", 0.1717, 0.2625, 0.2907], ["O", 0.1518, 0.3269, 0.2309], ["O", 0.1045, 0.205, 0.5807], ["Nb", 0.207, 0.7114, 0.6757], ["O", 0.6703, 0.0058, 0.7222], ["Nb", 0.6728, 0.1567, 0.5097], ["O", 0.6361, 0.9653, 0.6031], ["O", 0.8867, 0.4884, 0.7742], ["Nb", 0.4547, 0.2869, 0.4812], ["O", 0.9995, 0.8394, 0.6334], ["O", 0.8417, 0.5336, 0.565], ["Nb", 0.1073, 0.4963, 0.4826], ["Nb", 0.4667, 0.4107, 0.3477], ["Nb", 0.9396, 0.3666, 0.719], ["O", 0.4136, 0.1962, 0.6968], ["O", 0.7777, 0.893, 0.5121], ["O", 0.4779, 0.1534, 0.4248], ["O", 0.1576, 0.35, 0.485], ["O", 0.103, 0.3377, 0.7151], ["O", 0.4918, 0.1778, 0.5323], ["O", 0.9813, 0.8076, 0.238], ["O", 0.8291, 0.5535, 0.2792], ["Nb", 0.5734, 0.5534, 0.6495], ["O", 0.9884, 0.3626, 0.4273], ["O", 0.3901, 0.3367, 0.4117], ["O", 0.0083, 0.5829, 0.4691], ["O", 0.1911, 0.8539, 0.7062], ["O", 0.5479, 0.9656, 0.4929], ["H", 0.3045, 0.6784, 0.2307], ["H", 0.9096, 0.713, 0.2407], ["H", 0.2323, 0.5186, 0.2312], ["H", 0.354, 0.9949, 0.2639], ["H", 0.9645, 0.5761, 0.7814], ["H", 0.5658, 0.7242, 0.7702], ["H", 0.7195, 0.9438, 0.835], ["H", 0.7891, 0.5344, 0.9021]]}, "definitions": "The barrier for holes is the channel's valence edge less the insulator's, and that for electrons is the insulator's conduction edge less the channel's. By our own rule, the glass's valence edge passes over one filled level for every 20 anions, which in oxides usually puts it 0.2 to 0.7 eV under the highest, and with nitrogen can put it further. Its conduction edge passes over up to as many empty levels that are spread over fewer than ten atoms.", "run_times": ["r²SCAN and HSE06 on the channel in our DFT code, 2 runs (3 to 12 atoms): 10 to 58 s each on 16 vCPUs (AMD EPYC).", "melt, quench and vibrations of the glass with PET-MAD, 6 runs (100 atoms): 766 to 1,734 s each on 4 vCPUs (AMD EPYC, Intel Xeon).", "r²SCAN relaxation of the glass in our DFT code, 6 runs (100 atoms): 225 to 1,044 s each on 16 vCPUs (AMD EPYC, Intel Xeon).", "levels of the glass in our DFT code, once with HSE06 and twice with dielectric-dependent PBE0, 6 runs (100 atoms): 267 to 774 s each on 16 vCPUs (AMD EPYC, Intel Xeon).", "melt and quench of the film with PET-MAD, 16 runs (126 atoms): 2,004 to 3,536 s each on 4 vCPUs (AMD EPYC).", "relaxation of the sheet on the film with PET-MAD and D3, 16 runs (162 atoms): 391 to 1,200 s each on 4 vCPUs (AMD EPYC).", "r²SCAN+rVV10 relaxation of the stack in our DFT code, 16 runs (162 atoms): 89 to 270 s each on 16 vCPUs (AMD EPYC, Intel Xeon)."]}